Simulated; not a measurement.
{"formula": "Mg5PdAu2In2", "space_group": "P4/mbm", "property": "relaxed structure and formation energy", "method": {"name": "r²SCAN", "program": "dft", "known_error": "On alloys and other crystals with few anions or none in our tests, it missed measured formation enthalpies by 0.05 eV per atom and volumes by 1.5% on average. Its competing phases and elements may have used any of our builds. Put on one zero, their energies agreed within 0.13 meV per atom in nine of ten, but about one magnetic run in fifty ended in another state."}, "notes": ["A learned potential took the relaxation's first steps, and DFT finished it. No distortion of lower symmetry was looked for, except any that an order of spins or orbitals brings, so the crystal may be unstable against one.", "The values with spin–orbit coupling rest on a further run, with no atom moved. All the others leave it out.", "The hull is built from a list of measured and predicted phases of these elements, in the same method. Most of those were relaxed by a learned potential and then loosely by DFT, which in a few left the potential's cell as it was.", "In our tests the cohesive energies of 22 transition metals missed by 0.4 eV per atom on average, and a compound carries its elements' errors in proportion.", "The states at the Fermi level are averaged over about 0.1 eV.", "A label such as Mg1 counts that element's sites, in the structure's order.", "Our list of phases has no other structure of this formula, so none was compared."], "values": {"formation_energy_eV_per_atom": -0.412, "energy_above_hull_meV_per_atom": 70, "cohesive_energy_eV_per_atom": 2.84, "band_gap_eV": 0.0, "states_at_fermi_level_per_eV_per_atom": 0.3, "unenhanced_sommerfeld_coefficient_mJ_per_K2_per_mol_of_atoms": 0.71, "density_g_per_cm3": 7.0, "volume_Å3_per_atom": 20.19, "magnetic_order": "none", "formation_energy_with_spin_orbit_eV_per_atom": -0.418, "band_gap_with_spin_orbit_eV": 0.0, "states_at_fermi_level_with_spin_orbit_per_eV_per_atom": 0.3, "dimensions_of_bonding": 3, "is_polar": false, "nearest_neighbours_Å": {"Mg–Au": 2.71, "Mg–Pd": 2.72, "Au–In": 2.91}, "neighbours": {"Mg1": "4 Au at 2.71 Å, 2 Mg at 3.14 Å and 4 In at 3.30 Å", "Mg2": "2 Pd at 2.72 Å, 2 Au at 2.73 Å, 5 Mg (4 at 3.14 and 1 at 3.52 Å) and 4 In (2 at 3.29 and 2 at 3.53 Å)", "Pd": "8 Mg at 2.72 Å and 2 Pd at 3.14 Å", "Au": "6 Mg (2 at 2.71 and 4 at 2.73 Å), 1 In at 2.91 Å and 2 Au at 3.14 Å", "In": "1 Au at 2.91 Å, 2 In at 3.14 Å and 10 Mg (4 at 3.29, 2 at 3.30 and 4 at 3.53 Å)"}, "lowest_mixture_of_other_formulas": [{"formula": "Mg2Au", "space_group": "Pnma", "share_of_atoms": 0.45, "formation_energy_eV_per_atom": -0.512}, {"formula": "Mg5Pd2In4", "space_group": "Pbam", "share_of_atoms": 0.275, "formation_energy_eV_per_atom": -0.38, "structure_is_from": "Alexandria"}, {"formula": "MgAuIn", "space_group": "F-43m", "share_of_atoms": 0.15, "formation_energy_eV_per_atom": -0.464, "structure_is_from": "Alexandria"}, {"formula": "MgPd2In2", "space_group": "P-3m1", "share_of_atoms": 0.125, "formation_energy_eV_per_atom": -0.617, "structure_is_from": "Alexandria"}], "energy_above_that_mixture_meV_per_atom": 70}, "structure": {"cell": {"a": 11.333, "c": 3.145}, "sites": [["Mg", "2c", 0, 0.5, 0.5], ["Mg", "8j", 0.0403, 0.1918, 0.5], ["Pd", "2a", 0, 0, 0], ["Au", "4g", 0.3626, 0.8626, 0], ["In", "4g", 0.1808, 0.6808, 0]], "relaxed_in": "r²SCAN", "before_relaxation": {"source": "a calculated one from the Alexandria database", "space_group": "P4/mbm", "cell": {"a": 11.278, "c": 3.259}, "sites": [["Mg", "2c", 0, 0.5, 0.5], ["Mg", "8j", 0.0442, 0.1906, 0.5], ["Pd", "2a", 0, 0, 0], ["Au", "4g", 0.363, 0.863, 0], ["In", "4g", 0.1775, 0.6775, 0]]}}, "notes_on_the_results": {"notes": ["The formation energy is relative to hcp Mg, fcc Pd (ferromagnetic in r²SCAN, unlike the real metal; the moments lower that metal by about 10 meV per Pd atom), fcc Au and tetragonal In.", "No lower state came from starting with parallel spins."]}, "run_times": {"relaxation_and_ground_state": ["The learned potential PET-MAD, first guess at the structure, which DFT may not use (20 atoms): 9 s on 4 vCPUs (AMD EPYC).", "r²SCAN single point, 2 runs (20 atoms): 13 s (108 k-points, light settings) and 17 s (20 k-points, spin-polarised) on 4 vCPUs (AMD EPYC).", "r²SCAN single point, 3 runs (20 atoms): from 12 s (256 k-points) to 15 s (108 k-points, spin-polarised, light settings) on 16 vCPUs (Intel Xeon), summing to 41 s.", "r²SCAN relaxation, 2 runs (20 atoms, 5 steps): 25 s (108 k-points) and 27 s (256 k-points) on 16 vCPUs (Intel Xeon).", "r²SCAN single point with band energies (20 atoms, 112 k-points, bands at 83 k-points): 21 s on 16 vCPUs (Intel Xeon).", "r²SCAN single point with density of states (20 atoms, 81 k-points, 648-point k-mesh for the density of states): 19 s on 16 vCPUs (Intel Xeon).", "r²SCAN+SOC single point with density of states (20 atoms, 81 k-points, 648-point k-mesh for the density of states): 2.5 min on 16 vCPUs (Intel Xeon).", "Together these used 78 vCPU-minutes."]}}